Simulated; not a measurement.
{"series": "Capture at the levels of Nb_i in silicon", "what_changes": "the charge", "about": "These values are gathered from the members' own records, and the series may have further members that aren't given here. A pair of members is compared in the methods that have both. The methods disagree on it if two put it in opposite orders, each by more than any stated margin, and it's otherwise too close to tell if one is within that margin. Signs are counted likewise. A percentage is null where the mean size is within the margin. Agreement between methods doesn't show that they're right.", "quantities": [{"quantity": "the level above the valence band, in eV", "methods_and_checks": ["DFT, in supercells of 120 to 224 sites, with the screened hybrid HSE06, r²SCAN with 1/ε∞ of exact exchange (DD-r²SCAN), the middle-range hybrid HISS and plain r²SCAN. Each has its own band edges and its own curves, along the line between the two charges' minima. A small v is a vacancy. HSE06's levels passed their lab check, missing 55 measured ones, mostly in Si, Ge and GaN, by 0.13 eV on average (10% of the gap), while HISS's and r²SCAN's failed it. HSE06's differences within a host missed by 0.14 eV, nearly their own mean size, its only three in oxides were about 0.4 eV too shallow, and no gate oxide or silicon nitride was checked."], "members": [{"member": "(+2/+1)", "note": "It's outside the gap in r²SCAN.", "HSE06": 0.22, "DD-r²SCAN": 0.21, "HISS": 0.44, "r²SCAN": 0.0}, {"member": "(+1/0)", "note": "Its own record has further notes.", "HSE06": 0.59, "DD-r²SCAN": 0.56, "HISS": 0.85, "r²SCAN": 0.32}, {"member": "(0/-1)", "HISS": 1.25, "r²SCAN": 0.64}]}, {"quantity": "the mean of the two charges' relaxation energies, in eV", "methods_and_checks": ["DFT, in supercells of 120 to 224 sites, with the screened hybrid HSE06, r²SCAN with 1/ε∞ of exact exchange (DD-r²SCAN), the middle-range hybrid HISS and plain r²SCAN. Each has its own band edges and its own curves, along the line between the two charges' minima. A small v is a vacancy. These missed their lab check: 20 in HSE06, mostly in GaN, were too large by 0.17 eV on average (53% of their mean), as an offset and not a factor, though changes within a host were good to 28%."], "members": [{"member": "(+2/+1)", "HSE06": 0.08, "DD-r²SCAN": 0.07, "HISS": 0.09, "r²SCAN": 0.06}, {"member": "(+1/0)", "note": "Its own record has further notes.", "HSE06": 0.08, "DD-r²SCAN": 0.08, "HISS": 0.09, "r²SCAN": 0.07}, {"member": "(0/-1)", "HSE06": 0.08, "DD-r²SCAN": 0.07, "HISS": 0.08, "r²SCAN": 0.06}], "agreement": {"margin": 0.03, "all methods": {"on_each_member's_sign": {"agree": 3, "disagree": 0}, "on_each_pair's_order": {"agree": 0, "disagree": 0, "too_close_to_tell": 3}}, "DD-r²SCAN against HSE06": {"on_each_member's_sign": {"agree": 3, "disagree": 0}, "on_each_pair's_order": {"agree": 0, "disagree": 0, "too_close_to_tell": 3}, "mean_difference": -0.00667, "mean_absolute_difference_as_percent_of_the_mean_size": 8.3, "mean_absolute_difference_in_changes_between_members_as_percent_of_their_mean_size": null}, "HISS against HSE06": {"on_each_member's_sign": {"agree": 3, "disagree": 0}, "on_each_pair's_order": {"agree": 0, "disagree": 0, "too_close_to_tell": 3}, "mean_difference": 0.00667, "mean_absolute_difference_as_percent_of_the_mean_size": 8.3, "mean_absolute_difference_in_changes_between_members_as_percent_of_their_mean_size": null}, "r²SCAN against HSE06": {"on_each_member's_sign": {"agree": 3, "disagree": 0}, "on_each_pair's_order": {"agree": 0, "disagree": 0, "too_close_to_tell": 3}, "mean_difference": -0.0167, "mean_absolute_difference_as_percent_of_the_mean_size": 20.8, "mean_absolute_difference_in_changes_between_members_as_percent_of_their_mean_size": null}}}, {"quantity": "the classical barrier to capturing an electron, in eV, where the level is in the gap and the curves give one under 2.5", "methods_and_checks": ["DFT, in supercells of 120 to 224 sites, with the screened hybrid HSE06, r²SCAN with 1/ε∞ of exact exchange (DD-r²SCAN), the middle-range hybrid HISS and plain r²SCAN. Each has its own band edges and its own curves, along the line between the two charges' minima. A small v is a vacancy. These missed their lab check: half of 16 in HSE06 were 0.12 to 2.3 eV where the measured activation energy is under 0.09, so a high one doesn't show that the real capture is slow."], "members": [{"member": "(+2/+1)", "note": "HSE06's, DD-r²SCAN's and HISS's rest on an extended curve."}, {"member": "(+1/0)", "note": "Its own record has further notes. HSE06's, DD-r²SCAN's, HISS's and r²SCAN's rest on an extended curve."}, {"member": "(0/-1)", "HSE06": 0.05, "HISS": 0.03, "r²SCAN": 0.02}]}, {"quantity": "the classical barrier to capturing a hole, in eV, where the level is in the gap and the curves give one under 2.5", "methods_and_checks": ["DFT, in supercells of 120 to 224 sites, with the screened hybrid HSE06, r²SCAN with 1/ε∞ of exact exchange (DD-r²SCAN), the middle-range hybrid HISS and plain r²SCAN. Each has its own band edges and its own curves, along the line between the two charges' minima. A small v is a vacancy. These missed their lab check: half of 16 in HSE06 were 0.12 to 2.3 eV where the measured activation energy is under 0.09, so a high one doesn't show that the real capture is slow."], "members": [{"member": "(+2/+1)", "HSE06": 0.06, "DD-r²SCAN": 0.06}, {"member": "(+1/0)", "note": "Its own record has further notes. HSE06's, DD-r²SCAN's, HISS's and r²SCAN's rest on an extended curve."}, {"member": "(0/-1)", "note": "HSE06's is over 2.5. r²SCAN's rests on an extended curve."}]}]}